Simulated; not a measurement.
{"formula": "KUO3Br", "space_group": "Cmcm", "property": "orbital make-up of the electronic states", "method": {"name": "r²SCAN, with Löwdin's projections of the states", "program": "our DFT code", "known_error": "In our tests on 61 crystals, our DFT code and VASP agreed within 0.05 eV on a centre and 1 point on a share nine times in ten, but another choice of orbitals often changes a share by 10 to 60% of itself, and typically moves a centre by 0.1 eV, or by 0.3 for an early metal's d and 0.7 for a metal's p."}, "notes": ["Our DFT code projects the states on free atoms' orbitals, made orthogonal by Löwdin's method, and our own script averages over energy, so counts and shares are approximate.", "A shell's centre is the mean energy of the middle 80% of its filled states, over all its element's atoms, and its marks are the means around their 10% and 90% points. Its count includes its share of the bonds, so a formally empty shell has one too.", "What a shell has below the lowest energy that is counted, as in the 2s bands of N, O and F, is left out, so its count can be short.", "Energies are from the valence-band top, and states are counted down to −12 eV, or −17 for K 3p. A shell may have gaps between its marks, so its centre is a mean and needn't be a level. Weight in a distant band can pull a mark far out, and the centre too.", "In reality the 5f states of U are much changed by spin–orbit coupling and by correlation, which are left out, so their figures are only a rough guide.", "The shares of the highest filled and the lowest empty state are means over any states that are degenerate with them. Those within 0.3 eV can differ, since a flatter band nearby can outweigh that state.", "The rest of the states lies in shells that aren't named, such as most elements' outer s, or in no orbital, as between the atoms. Most metals' empty p shells aren't projected on, so their neighbours' counts and shares take in part of that weight.", "The d shell of U is wide enough to take in part of the neighbours' states, so its weight in the filled states can be too high.", "These states are calculated without spin–orbit coupling, which would split Br 4p.", "The remaining notes are on the crystal's structure and ground state.", "Where empty 5f levels set the gap, that in r²SCAN can be far narrower than a hybrid functional's, and we haven't tested it against measurement.", "With spin–orbit coupling a gap in r²SCAN is usually too narrow, so it needn't be nearer the real one than the gap without."], "caution": "The crystal's structure or ground state is in some doubt; see the notes after the results.", "values": {"filled_shells": {"K 3p": {"electrons_per_atom": 6.0, "centre_eV": -11.82, "lower_mark_eV": -12.1, "upper_mark_eV": -11.6}, "U 6d": {"electrons_per_atom": 1.7, "centre_eV": -3.47, "lower_mark_eV": -4.2, "upper_mark_eV": -2.2}, "U 5f": {"electrons_per_atom": 2.6, "centre_eV": -2.08, "lower_mark_eV": -3.3, "upper_mark_eV": -0.8}, "O 2p": {"electrons_per_atom": 4.4, "centre_eV": -2.68, "lower_mark_eV": -4.0, "upper_mark_eV": -0.9}, "Br 4p": {"electrons_per_atom": 5.5, "centre_eV": -1.33, "lower_mark_eV": -2.3, "upper_mark_eV": -0.6}}, "shares_within_0.3_eV_of_the_valence_band_top_percent": {"O 2p": 70, "U 5f": 20, "Br 4p": 1, "the rest": 9}, "shares_within_0.3_eV_of_the_conduction_band_bottom_percent": {"U 5f": 97, "Br 4p": 1, "O 2p": 1, "U 6d": 1}, "shares_of_the_highest_filled_state_percent": {"O 2p": 68, "U 5f": 22, "the rest": 9}, "shares_of_the_lowest_empty_state_percent": {"U 5f": 100}}, "structure": {"cell": {"a": 6.942, "b": 17.981, "c": 4.147}, "sites": [["K", "4c", 0, 0.134, 0.25], ["U", "4c", 0, 0.4149, 0.25], ["O", "4c", 0, 0.5417, 0.25], ["O", "8g", 0.2383, 0.9102, 0.25], ["Br", "4c", 0, 0.7143, 0.25]], "relaxed_in": "r²SCAN", "starting_structure": "a calculated one, made by putting other elements into a structure from the Materials Project or the Crystallography Open Database and relaxing it with the learned potential PET-OMat"}, "ground_state": {"method": "r²SCAN", "program": "our DFT code", "energy_above_hull_meV_per_atom": 0, "magnetic_order": "none"}, "notes_on_the_results": {"notes": ["The highest energy at which K 3p holds most of the states is −11.37 eV, and the next band begins 6.80 eV above that.", "The remaining notes are on the crystal's structure and ground state.", "The crystal's relaxation moved far from the starting structure.", "The crystal's relaxation began in space group P2_1/m with 12 atoms in the primitive cell, and ended within 0.03 Å of the higher symmetry of space group Cmcm."]}, "run_times": {"this_property": ["Our DFT code, r²SCAN single point with density of states (12 atoms, 72 k-points, 882-point k-mesh for the density of states): 42 s on 16 vCPUs (Intel Xeon)."]}}